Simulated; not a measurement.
{"formula": "Er2CdS4", "space_group": "Fd-3m", "property": "relaxed structure and ground state", "method": {"name": "SCAN", "program": "VASP 6.6.1", "in_general": "The crystal is relaxed with density functional theory in VASP, a plane-wave PAW code, using SCAN, a meta-GGA functional, with spin. DFT starts from a learned potential's guess (PET-MAD or PET-OMat) where that lies near the starting structure, and from the starting structure too where the guess goes far. A few collinear magnetic orders are tried wherever a moment survives, and the relaxation keeps the starting symmetry unless such an order lowers it. All this is at 0 K, for perfectly ordered crystals, without zero-point energy, spin–orbit coupling, a Hubbard U or long-range dispersion forces. VASP gives the energies, forces and stresses, and our own optimiser moves the atoms and the cell, with the stress corrected for the finite cutoff.", "caveats": ["Holding 4f in the core can leave false steps in formation energy against La and Lu, which keep it in the valence. We haven't measured them in SCAN. A frozen 4f shell overstates the lanthanides' contraction. In our r²SCAN tests against measured cells, insulators' volumes were typically 2% too large with Pr or Nd and 1 to 2% too small with Dy to Tm, against 0.5% too large with Y, La or Lu.", "Our PAW files hold the 4f electrons of Er in the core, as those of a trivalent ion, so its 4f moments and levels are left out unless a method treats that shell by name."]}, "notes": ["Er is calculated as trivalent, with its 4f electrons held in the core, so their moment and levels are left out.", "Holding 4f in the core can leave false steps in formation energy against La and Lu, which keep it in the valence. We haven't measured them in SCAN. A frozen 4f shell overstates the lanthanides' contraction. In our r²SCAN tests against measured cells, insulators' volumes were typically 2% too large with Pr or Nd and 1 to 2% too small with Dy to Tm, against 0.5% too large with Y, La or Lu."], "structure": {"origin_choice": 2, "cell": {"a": 11.109}, "sites": [["Er", "16c", 0, 0, 0], ["Cd", "8b", 0.375, 0.375, 0.375], ["S", "32e", 0.2424, 0.2424, 0.2424]], "relaxed_in": "SCAN", "starting_structure": "a measured one from the Crystallography Open Database", "before_relaxation": {"space_group": "Fd-3m", "origin_choice": 2, "cell": {"a": 11.1}, "sites": [["Er", "16c", 0, 0, 0], ["Cd", "8b", 0.375, 0.375, 0.375], ["S", "32e", 0.2409, 0.2409, 0.2409]]}}, "values": {"volume_Å3_per_atom": 24.48, "density_g_per_cm3": 5.57, "formation_energy_eV_per_atom": -1.926, "band_gap_eV": 1.52, "least_direct_gap_eV": 1.52, "magnetic_order_without_4f_moments": "none"}, "measured": ["Measured at an unlisted temperature: a = 11.100 Å (Tomas et al., Materials Research Bulletin 13, 857, 1978; COD 1525393). The relaxed volume is 0.2% larger. In the measured cell, the relaxed fractional coordinates put every atom within 0.03 Å of its measured place."], "notes_on_the_results": {"notes": ["Relaxed Er₂CdS₄: space group Fd-3m, 14 atoms in the primitive cell, 24.48 Å³ per atom, 5.57 g/cm³", "Neighbours: Er has 6 S at 2.70 Å [ErS₆ octahedron, angles 86 to 94°]. Cd has 4 S at 2.55 Å [CdS₄ tetrahedron]. S has 1 Cd at 2.55 Å and 3 Er at 2.70 Å. The shortest Er–Er distance is 3.93 Å.", "Formation energy: −1.926 eV per atom, from hcp Er (space group P6_3/mmc, with weak ferromagnetic 5d moments in SCAN), hcp Cd (space group P6_3/mmc) and orthorhombic S₈ (space group Fddd).", "Magnetism: no moments survive from a start with parallel spins. Er's 4f moment is left out, since its 4f electrons are held in the core.", "Band gap (SCAN): 1.52 eV, direct, at Γ."]}, "run_times": {"this_calculation": ["VASP, SCAN single point, 2 runs (14 atoms): 2.4 min (4×4×4 k-mesh) and 2.5 min (16 k-points, spin-polarised, light settings) on 4 vCPUs (AMD EPYC).", "The learned potential PET-OMat, finite-difference Hessian to precondition DFT's relaxation (14 atoms): 22 s on 4 vCPUs (AMD EPYC).", "VASP, SCAN relaxation (14 atoms, 16 k-points, 3 steps): 2.9 min on 16 vCPUs (AMD EPYC).", "VASP, SCAN single point with band energies (14 atoms, 3×3×3 k-mesh, bands at 22 k-points): 5.3 min on 4 vCPUs (AMD EPYC).", "Together these used 89 vCPU-minutes."]}}